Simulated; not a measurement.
{"formula": "Mg2TaNbN4", "space_group": "P2/m", "property": "orbital make-up of the electronic states", "method": {"name": "r²SCAN, with Löwdin's projections of the states", "program": "our DFT code", "known_error": "In our tests on 61 crystals, our DFT code and VASP agreed within 0.05 eV on a centre and 1 point on a share nine times in ten, but another choice of orbitals often changes a share by 10 to 60% of itself, and typically moves a centre by 0.1 eV, or by 0.3 for an early metal's d and 0.7 for a metal's p."}, "notes": ["Our DFT code projects the states on free atoms' orbitals, made orthogonal by Löwdin's method, and our own script averages over energy, so counts and shares are approximate.", "A shell's centre is the mean energy of the middle 80% of its filled states, over all its element's atoms, and its marks are the means around their 10% and 90% points. Its count includes its share of the bonds, so a formally empty shell has one too.", "What a shell has below the lowest energy that is counted, as in the 2s bands of N, O and F, is left out, so its count can be short.", "Energies are from the Fermi level, and states are counted down to −12 eV. A shell may have gaps between its marks, so its centre is a mean and needn't be a level. Weight in a distant band can pull a mark far out, and the centre too.", "Densities of states are of both spins, and are converged to about 5%, except beside narrow peaks and in dips. Those at the Fermi level are averaged over about 0.1 eV, so beside a steep edge they take in its tail.", "The rest of the states lies in shells that aren't named, such as most elements' outer s, or in no orbital, as between the atoms. Most metals' empty p shells aren't projected on, so their neighbours' counts and shares take in part of that weight.", "These states are calculated without spin–orbit coupling, which would split Ta 5d."], "values": {"filled_shells": {"Ta 5d": {"electrons_per_atom": 3.0, "centre_eV": -5.08, "lower_mark_eV": -7.4, "upper_mark_eV": -0.7}, "Nb 4d": {"electrons_per_atom": 3.3, "centre_eV": -4.52, "lower_mark_eV": -7.3, "upper_mark_eV": -0.4}, "N 2p": {"electrons_per_atom": 4.4, "centre_eV": -4.89, "lower_mark_eV": -7.1, "upper_mark_eV": -2.9}}, "states_at_the_fermi_level_per_eV_per_atom": 0.28, "mean_states_per_eV_per_atom_in_ranges_from_the_fermi_level": {"−1.5 to 0 eV": 0.16, "−0.3 to 0 eV": 0.27, "0 to 0.3 eV": 0.31, "0 to 1.5 eV": 0.34}, "shares_at_the_fermi_level_percent": {"Nb 4d": 40, "N 2p": 27, "Ta 5d": 26, "the rest": 6}, "states_at_the_fermi_level_per_eV_per_atom_of_its_element": {"Ta 5d": 0.59, "Nb 4d": 0.91, "N 2p": 0.15}}, "structure": {"cell": {"a": 5.285, "b": 3.049, "c": 5.457, "beta": 108.79}, "sites": [["Mg", "1a", 0, 0, 0], ["Mg", "1e", 0.5, 0.5, 0], ["Ta", "1f", 0, 0.5, 0.5], ["Nb", "1g", 0.5, 0, 0.5], ["N", "2m", 0.2439, 0, 0.7424], ["N", "2n", 0.248, 0.5, 0.255]], "relaxed_in": "r²SCAN", "starting_structure": "a calculated one from the Alexandria database"}, "ground_state": {"method": "r²SCAN", "program": "our DFT code", "energy_above_hull_meV_per_atom": 105, "magnetic_order": "none"}, "notes_on_the_results": {"notes": ["Within 1.5 eV of the Fermi level the density of states, per eV and atom and averaged over about 0.1 eV, is highest (0.47) at +0.35 eV. Within 1.5 eV of the Fermi level it is lowest (0.037) at the lower end of that range."]}, "run_times": {"this_property": ["Our DFT code, r²SCAN single point with density of states (8 atoms, 588 k-points, 3,549-point k-mesh for the density of states): 14 s on 16 vCPUs (AMD EPYC)."]}}